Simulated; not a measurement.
{"formula": "Ta4NiP", "space_group": "P4/mcc", "property": "shifts of the vibrations at Γ with pressure", "method": {"name": "harmonic modes at Γ, from force constants by perturbation theory in r²SCAN, in cells with 2% less and more volume, with the shape and atoms relaxed", "program": "The DFT code, with our own scripts for the modes and their slopes", "known_error": "In our only test on a metal, Sb, the slope was nearly twice the measured one, while in 14 insulators without moments, half of 62 measured slopes, all under 10 cm⁻¹ per GPa, were met within 0.4."}, "notes": ["A Grüneisen parameter is −d ln ν/d ln V, and a slope is that times the frequency over the bulk modulus, both at zero pressure and 0 K.", "In our tests, two codes' Grüneisen parameters differed by up to 0.15 for lines above 170 cm⁻¹, and mostly by up to 0.4 for those from 90 to 150, and none under 90 was compared. For a line near 90 cm⁻¹ that pressure softens fast, they were −5.9 and −4.4.", "In our tests on 20 non-magnetic metals in r²SCAN, 1.5 times the k-points along each axis changed the highest line's Grüneisen parameter by 3% or less in 18, and by 10 and 14% in the other two.", "The k-points can move a metal's low modes far: in our tests a denser mesh raised one by half in one metal, and made a large imaginary one real in another.", "The values leave out spin–orbit coupling.", "The remaining notes are on the crystal's structure and ground state.", "A real form can lie above another if it is made at high pressure or temperature. DFT can also misrank two forms, as r²SCAN puts rutile above anatase, and hcp Co above bcc."], "caution": "Some of these results are doubtful; see the notes after them.", "structure": {"cell": {"a": 6.13, "c": 4.923}, "sites": [["Ta", "8m", 0.1612, 0.3365, 0], ["Ni", "2a", 0, 0, 0.25], ["P", "2c", 0.5, 0.5, 0.25]], "relaxed_in": "r²SCAN", "starting_structure": "a calculated one from the Materials Project"}, "values": {"highest_mode_slope_cm-1_per_GPa": 3.1, "highest_mode_gruneisen_parameter": 1.9, "least_gruneisen_parameter_of_modes_from_50_cm-1": 1.2, "modes": [{"frequency_cm-1": 91, "symmetry": "Eg", "allowed_in": "Raman", "gruneisen_parameter": 1.9, "slope_cm-1_per_GPa": 0.7, "kinetic_energy_and_motion": "Ta 99%"}, {"frequency_cm-1": 108, "symmetry": "A2g", "allowed_in": "neither Raman nor infrared", "gruneisen_parameter": 2.1, "slope_cm-1_per_GPa": 1.0, "kinetic_energy_and_motion": "Ta 95%"}, {"frequency_cm-1": 120, "symmetry": "Eu", "allowed_in": "infrared", "gruneisen_parameter": 1.7, "slope_cm-1_per_GPa": 0.9, "kinetic_energy_and_motion": "Ta 96%"}, {"frequency_cm-1": 125, "symmetry": "B1u", "allowed_in": "neither Raman nor infrared", "gruneisen_parameter": 2.6, "slope_cm-1_per_GPa": 1.4, "kinetic_energy_and_motion": "Ta 100%"}, {"frequency_cm-1": 130, "symmetry": "B2g", "allowed_in": "Raman", "gruneisen_parameter": 2.1, "slope_cm-1_per_GPa": 1.2, "kinetic_energy_and_motion": "Ta 100%"}, {"frequency_cm-1": 130, "symmetry": "Eu", "allowed_in": "infrared", "gruneisen_parameter": 2.1, "slope_cm-1_per_GPa": 1.2, "kinetic_energy_and_motion": "Ta 97%"}, {"frequency_cm-1": 133, "symmetry": "Eu", "allowed_in": "infrared", "gruneisen_parameter": 1.2, "slope_cm-1_per_GPa": 0.7, "kinetic_energy_and_motion": "Ta 97%"}, {"frequency_cm-1": 138, "symmetry": "Eg", "allowed_in": "Raman", "gruneisen_parameter": 1.7, "slope_cm-1_per_GPa": 1.0, "kinetic_energy_and_motion": "Ta 95%"}, {"frequency_cm-1": 141, "symmetry": "B2u", "allowed_in": "neither Raman nor infrared", "gruneisen_parameter": 1.9, "slope_cm-1_per_GPa": 1.1, "kinetic_energy_and_motion": "Ta 100%"}, {"frequency_cm-1": 141, "symmetry": "A2g", "allowed_in": "neither Raman nor infrared", "gruneisen_parameter": 1.3, "slope_cm-1_per_GPa": 0.8, "kinetic_energy_and_motion": "Ta 99%"}, {"frequency_cm-1": 142, "symmetry": "B1g", "allowed_in": "Raman", "gruneisen_parameter": 2.0, "slope_cm-1_per_GPa": 1.2, "kinetic_energy_and_motion": "Ta 100%"}, {"frequency_cm-1": 155, "symmetry": "A1g", "allowed_in": "Raman", "gruneisen_parameter": 2.1, "slope_cm-1_per_GPa": 1.4, "kinetic_energy_and_motion": "Ta 100%"}, {"frequency_cm-1": 159, "symmetry": "A1u", "allowed_in": "neither Raman nor infrared", "gruneisen_parameter": 2.5, "slope_cm-1_per_GPa": 1.7, "kinetic_energy_and_motion": "Ta 100%"}, {"frequency_cm-1": 166, "symmetry": "B1g", "allowed_in": "Raman", "gruneisen_parameter": 1.9, "slope_cm-1_per_GPa": 1.4, "kinetic_energy_and_motion": "Ta 100%"}, {"frequency_cm-1": 177, "symmetry": "B2g", "allowed_in": "Raman", "gruneisen_parameter": 1.73, "slope_cm-1_per_GPa": 1.3, "kinetic_energy_and_motion": "Ta 100%"}, {"frequency_cm-1": 183, "symmetry": "A1g", "allowed_in": "Raman", "gruneisen_parameter": 1.49, "slope_cm-1_per_GPa": 1.2, "kinetic_energy_and_motion": "Ta 100%"}, {"frequency_cm-1": 195, "symmetry": "A2u", "allowed_in": "infrared", "gruneisen_parameter": 1.32, "slope_cm-1_per_GPa": 1.1, "kinetic_energy_and_motion": "Ni 93%"}, {"frequency_cm-1": 248, "symmetry": "Eg", "allowed_in": "Raman", "gruneisen_parameter": 1.64, "slope_cm-1_per_GPa": 1.7, "kinetic_energy_and_motion": "Ni 98%"}, {"frequency_cm-1": 257, "symmetry": "A2u", "allowed_in": "infrared", "gruneisen_parameter": 1.89, "slope_cm-1_per_GPa": 2.1, "kinetic_energy_and_motion": "P 96%; stretches Ta–P"}, {"frequency_cm-1": 267, "symmetry": "Eu", "allowed_in": "infrared", "gruneisen_parameter": 1.63, "slope_cm-1_per_GPa": 1.9, "kinetic_energy_and_motion": "Ni 86%"}, {"frequency_cm-1": 315, "symmetry": "A2g", "allowed_in": "neither Raman nor infrared", "gruneisen_parameter": 1.89, "slope_cm-1_per_GPa": 2.5, "kinetic_energy_and_motion": "Ni 96%"}, {"frequency_cm-1": 353, "symmetry": "Eg", "allowed_in": "Raman", "gruneisen_parameter": 1.83, "slope_cm-1_per_GPa": 2.8, "kinetic_energy_and_motion": "P 96%; stretches Ta–P"}, {"frequency_cm-1": 373, "symmetry": "Eu", "allowed_in": "infrared", "gruneisen_parameter": 1.9, "slope_cm-1_per_GPa": 3.0, "kinetic_energy_and_motion": "P 92%; stretches Ta–P"}, {"frequency_cm-1": 382, "symmetry": "A2g", "allowed_in": "neither Raman nor infrared", "gruneisen_parameter": 1.9, "slope_cm-1_per_GPa": 3.1, "kinetic_energy_and_motion": "P 96%; stretches P–P and Ta–P"}], "bulk_modulus_GPa": 235, "percent_change_of_axes_for_1_percent_of_volume": {"a": 0.33, "c": 0.35}}, "ground_state": {"method": "r²SCAN", "program": "dft", "energy_above_hull_meV_per_atom": 129, "magnetic_order": "none"}, "notes_on_the_results": {"notes": ["If it's really a metal, free electrons largely hide the infrared lines.", "A separate calculation of its harmonic spectrum, by frozen waves, found no imaginary mode at its own wavevectors.", "The remaining notes are on the crystal's structure and ground state.", "The crystal lies 129 meV per atom above another structure of this formula, one from our own calculations in space group P4/nbm."]}, "run_times": {"this_property": ["r²SCAN relaxation in a fixed cell, 5 runs (12 atoms, 448 k-points): from 9 s (1 step) to 18 s (4 steps) on 16 vCPUs (AMD EPYC), summing to 64 s.", "r²SCAN DFPT Γ-point phonons with their ground state, 3 runs (12 atoms, 448 k-points): 11 to 13 min each on 16 vCPUs (AMD EPYC), summing to 35 min.", "Together these used 9.7 vCPU-hours."]}}